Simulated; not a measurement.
{"formula": "CoTiO3", "space_group": "R-3", "property": "the electronic and static permittivities, Born charges and optical vibrations at Γ", "method": {"name": "the dielectric response, starting from the crystal as relaxed in r²SCAN+rVV10", "program": "our DFT code", "run_in": "PBEsol+U", "as_run": ["Perturbation theory here doesn't take r²SCAN+rVV10 with spin, so the crystal was relaxed again in PBEsol+U, with a U of 3.32 eV on Co. Its cell is then 0.6% larger, and its gap on the k-mesh is 2.42 eV."], "in_general": "Perturbation theory gives the electronic permittivity and Born charges, without dispersion corrections. Where it can't take the ground state's functional, the crystal is relaxed in another. Harmonic vibrations give the ions' part. Against measurements, r²SCAN's electronic permittivity was typically 5% off (HSE06's 2%), at worst 31% high or 66% low, and the top frequency 3%. Across 120 crystals, r²SCAN's static permittivity was typically 4% off below 20, and 21% above. Our DFT code gives the electrons' response and force constants. A repeat uses VASP. Our own scripts take slopes where VASP gives only forces or Berry phases, impose symmetry and sum rules, find the modes, and apply Gonze and Lee's formulas.", "caveats": ["In our tests on other crystals, without a U, PBEsol's electronic permittivity was typically 10% above measurement, and more at narrow gaps."]}, "notes": ["Our DFT code calculated the response to a field and the vibrations at Γ by perturbation theory in PBEsol+U, for the relaxed crystal, in its magnetic order."], "structure": {"cell": {"a": 5.042, "c": 13.772}, "sites": [["Co", "6c", 0, 0, 0.1445], ["Ti", "6c", 0, 0, 0.3553], ["O", "18f", 0.0191, 0.3695, 0.92]], "relaxed_in": "r²SCAN+rVV10", "starting_structure": "a measured one from the Crystallography Open Database"}, "values": {"electronic_permittivity": 6.6, "static_permittivity": 22.8, "refractive_index": 2.569, "birefringence": 0.196, "lowest_optical_vibration_at_Γ_in_cm⁻¹": 166, "highest_vibration_at_Γ_without_the_longitudinal_shift_in_cm⁻¹": 679, "highest_vibration_at_Γ_with_the_longitudinal_shift_in_cm⁻¹": 727}, "notes_on_the_results": {"notes": ["Perturbation theory here doesn't take r²SCAN+rVV10 with spin, so the crystal was relaxed again in PBEsol+U, with a U of 3.32 eV on Co. Its cell is then 0.6% larger, and its gap on the k-mesh is 2.42 eV. In our tests on other crystals, without a U, PBEsol's electronic permittivity was typically 10% above measurement, and more at narrow gaps.", "Electronic permittivity ε∞, with the ions held: 6.93 in the plane of a and b and 5.94 along c, with a mean of 6.60. Well below the gap and above the vibrations, the mean gives a refractive index of 2.569, and the birefringence is 0.196, with the lower index for a field along c.", "Born charges in e, as means over directions: Co +2.46 (principal values +2.30, +2.30 and +2.79), Ti +5.20 (principal values +3.70, +5.95 and +5.95), O −2.55 (principal values −3.79, −2.50 and −1.38).", "Static permittivity, with the ions free and the cell held: 25.1 in the plane of a and b and 18.3 along c, with a mean of 22.8. Of the 16.2 that the ions add to the mean, 5.96 comes from the vibration at 290 cm⁻¹ (kinetic energy 74% O and 16% Co), 2.97 from that at 232 cm⁻¹ (51% Co and 46% O) and 2.43 from that at 505 cm⁻¹ (86% O and 13% Ti). The lowest vibration that adds 0.1 or more is at 225 cm⁻¹ (43% Co, 41% Ti and 16% O), and adds 1.34. The polar vibrations' mean frequency, weighted by what each adds and taken over inverse squares, is 299 cm⁻¹.", "Optical vibrations at Γ, without the longitudinal shift, run from 166 to 679 cm⁻¹, and number 27. The lowest one's kinetic energy is 88% Co and 11% Ti, and the highest one's 99% O. With the field that a long polar wave brings, the highest frequency in any direction is 727 cm⁻¹, and that vibration's kinetic energy is 69% O and 29% Ti."]}, "run_times": {"this_calculation": ["Our DFT code, PBEsol+U single point, 4 runs (20 atoms, spin-polarised): from 6 s to 21 s (both of those: 49 k-points) on 4 vCPUs, summing to 55 s.", "Our DFT code, PBEsol+U single point (20 atoms, 242 k-points, spin-polarised): 47 s on 16 vCPUs (Intel Xeon).", "Our DFT code, PBEsol+U search for the lowest filling of the orbitals, 2 runs (20 atoms, 16 k-points, spin-polarised, light settings): 10 to 74 s each on 4 vCPUs (Intel Xeon).", "Our DFT code, PBEsol+U relaxation (20 atoms, 49 k-points, spin-polarised, 4 steps): 25 s on 16 vCPUs (AMD EPYC).", "Our DFT code, PBEsol+U single point with band energies, 2 runs (20 atoms, 242 k-points, spin-polarised): 20 s (bands at 48 k-points) and 21 s (bands at 29 k-points) on 16 vCPUs (Intel Xeon).", "Our DFT code, PBEsol+U DFPT Γ-point phonons, permittivity and Born charges with their ground state (20 atoms, 81 k-points, 200-point k-mesh for the field's response in a reduced basis, spin-polarised): 27 min on 16 vCPUs (AMD EPYC).", "Together these used 8.0 vCPU-hours."]}}